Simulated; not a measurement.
{"formula": "SnGeO4", "space_group": "I4_1md", "property": "point defect", "of": {"defect": "interstitial Ge"}, "method": {"name": "DD-RSH-CAM supercell at one k-point, with the atoms held where r²SCAN left them after a search in PBEsol, and corrected for its size", "program": "VASP 6.6.1, with our DFT code for the band gap and the permittivities, and pydefect 0.10.1 for the correction"}, "notes": ["Charges from +4 to 0 were calculated, in a supercell of 96 atoms whose images lie 11.0 Å apart. There, at one mean-value k-point, away from Γ, VASP relaxed 19 defect structures with PBEsol, and then, with r²SCAN, the best at each charge that the defect held. A relaxation stops, often at its first step in the second functional, once it is predicted to gain under 4 meV more in the first or 8 meV in the second, and that gain is counted. One that runs out of steps may have up to 50 meV left. The size correction (after Kumagai and Oba) uses a static permittivity of 10.1 to 17.8 by axis.", "Only its likeliest places were calculated, so a lower one may have been missed. Only the nearest neighbours are listed, so longer bonds may be left out.", "The remaining notes are on the crystal's structure and ground state.", "The gap of an oxide of Zn, Cd, In or tetravalent Sn in r²SCAN is often half the real one."], "caution": "Some of these results are doubtful; see the notes after them.", "structure": {"cell": {"a": 6.506, "c": 6.074}, "sites": [["Sn", "4a", 0, 0, 0], ["Ge", "4a", 0, 0, 0.497], ["O", "8b", 0, 0.1902, 0.2671], ["O", "8b", 0, 0.1944, 0.7327]], "relaxed_in": "r²SCAN", "starting_structure": "a calculated one from the Alexandria database"}, "values": {"host_band_gap_eV": 4.36, "stable_charges": [4, 2, 1, 0], "further_charges_may_be_stable": true, "transition_levels": [{"charges": "+4/+2", "above_valence_band_eV": 2.86, "below_conduction_band_eV": 1.5}, {"charges": "+2/+1", "above_valence_band_eV": 4.3, "below_conduction_band_eV": 0.06, "kind": "shallow donor"}, {"charges": "+1/0", "above_valence_band_eV": 4.35, "below_conduction_band_eV": 0.01, "kind": "shallow donor"}]}, "ground_state": {"method": "r²SCAN", "program": "our DFT code", "energy_above_hull_meV_per_atom": 50, "magnetic_order": "none"}, "notes_on_the_results": {"notes": ["VASP then ran DD-RSH-CAM on six of the defect's structures and on the perfect cell, with the atoms held. Those are the states that were stable in r²SCAN or might become so, and the hybrid hasn't tested any other charge. The valence-band top is the perfect cell's highest level, moved by r²SCAN's step from its k-point to the true top, and the gap of 4.4 eV is DD-RSH-CAM's by our DFT code. These values leave out spin–orbit coupling, which hardly changes the ground state's gap. DD-RSH-CAM's share of exact exchange falls from 100% at short range to 24% at long range, which is the inverse of the crystal's electronic permittivity, and is half way between at 0.3 Å.", "As the Fermi level rises through the gap, the defect's charge goes from +4 to +2, then +1, then 0. (+4/+2) lies 2.86 eV above the valence-band top and 1.50 eV below the conduction-band bottom. It takes more than one electron at once (negative U), and there the charge +3 lies 0.20 eV higher. (+2/+1) is shallow: no deeper state of its electron was found, and a hydrogen-like model with a calculated band mass of 0.24 free-electron masses binds it by roughly 0.06 eV. (+1/0) is shallow: no deeper state of its electron was found, and a hydrogen-like model with a calculated band mass of 0.24 free-electron masses binds it by roughly 0.015 eV. No negative state was found to be stable in the gap.", "Counting from the valence-band top, the study from r²SCAN's energies, in HSE06's gap of 3.1 eV, has (+4/+2) at 1.99 eV; (+2/+1) shallow, about 0.06 eV from the conduction-band bottom by a hydrogen-like model; (+1/0) shallow, about 0.015 eV from the conduction-band bottom by a hydrogen-like model. That puts (+4/+2) 1.07 eV below HSE06's conduction-band bottom.", "At a charge of +2, it has 4 O at 1.82 to 2.01 Å, and one Ge atom has moved 1.1 Å away from it. At a charge of +4, it has 6 O at 1.81 to 1.97 Å.", "In DD-RSH-CAM some of the charge is in a band at a charge of +1, so that state is left out.", "At a charge of +4, DD-RSH-CAM leaves a force of 0.8 eV/Å, net of any in the perfect cell, on an atom, so that state might gain up to some tenths of an eV by relaxing.", "No run was made at a negative charge, since the search stops where PBEsol shows no level of the defect's own for more electrons, so such a state isn't ruled out.", "These further numbers aren't settled. A state at a charge of +1 isn't counted, since some of the charge is in a band. If it is counted, then by DD-RSH-CAM's own states, at +4, +3, +2, +1 and 0, (+2/+1) lies 0.57 eV inside the conduction band. The energy of so spread an electron depends on the cell. At its one k-point, the perfect crystal's lowest empty level lies 1.06 eV above the conduction-band bottom, and the electron gains up to 0.43 eV by exchange with itself.", "A shallow level's depth isn't the hybrid's own, since the model takes its mass and permittivity from the study in r²SCAN. In our tests on nine oxides of Zn, Cd or main-group metals, DD-RSH-CAM's gap was always wider than the measured one, by 0.7 eV on average. So this gap may be too wide, and levels may lie nearer one edge or both than is given."], "on_the_method": {"known_error": "This sort of defect wasn't checked systematically, but donors' levels deeper than 0.1 eV were 0.4 eV from measured ones on average, and anion vacancies' 0.2 eV."}}, "run_times": {"this_property": ["Our DFT code, r²SCAN DFPT permittivity and Born charges with their ground state (12 atoms, 5×5×5 k-mesh, further k-points of its own for the field's response): 17 s on 16 vCPUs (AMD EPYC).", "Our DFT code, RPA@r²SCAN dielectric matrix at one q-point with its ground state (12 atoms, 4 k-points, 1,154 empty bands, 150 eV screening cutoff): 28 s on 16 vCPUs (AMD EPYC).", "Our DFT code, DD-RSH-CAM single point (12 atoms, 4×4×4 k-mesh): 26 s on 16 vCPUs (AMD EPYC).", "Our DFT code, r²SCAN single point (12 atoms, 4×4×4 k-mesh): 8 s on 4 vCPUs (AMD EPYC).", "Our DFT code, HSE06 single point (12 atoms, 4×4×4 k-mesh): 16 s on 16 vCPUs (AMD EPYC).", "Our DFT code, r²SCAN single point with band energies (12 atoms, 192 k-points, bands at 4 k-points): 11 s on 4 vCPUs (AMD EPYC).", "Our DFT code, r²SCAN DFPT Γ-point phonons, permittivity and Born charges with their ground state (12 atoms, 5×5×5 k-mesh, further k-points of its own for the field's response): 35 s on 16 vCPUs (AMD EPYC).", "pydefect, finite-size charge corrections, 28 runs: 2 to 4 s each on 4 vCPUs (Intel Xeon), summing to 63 s.", "Its runs, timed or not, include those on the perfect crystal, and the semilocal search for the defect's structures."]}}